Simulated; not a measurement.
{"material": "β-Al₁.₅In₀.₂₅Ga₀.₂₅O₃/β-Al₀.₅In₀.₅GaO₃ on β-Ga₂O₃(010)", "family": "junctions of β-Ga₂O₃'s alloys", "design": {"substrate": "beta-Ga2O3", "face": "010", "first": "beta-Al1.5In0.25Ga0.25O3", "second": "beta-Al0.5In0.5GaO3"}, "junction": "β-Al₁.₅In₀.₂₅Ga₀.₂₅O₃/β-Al₀.₅In₀.₅GaO₃ on β-Ga₂O₃(010)", "structure": "β-gallia", "substrate": "β-Ga₂O₃", "face": "(010)", "method": {"program": "dft", "version": "0.2.0 for most permittivities and relaxations of superlattices", "settings": "PAW at 520 eV. Each layer is relaxed in r²SCAN as a strained bulk crystal. Its band edges are those of a dielectric-dependent hybrid, which is PBE0 with its share of exact exchange set once to the inverse of the layer's electronic permittivity in r²SCAN. r²SCAN adds the shifts from a finer k-mesh and from spin–orbit coupling. The potentials at the atoms of an r²SCAN superlattice line up the two layers, whose middles are held while the interfaces relax, and the barriers are the mean of its two interfaces'."}, "check_against_measurements": {"summary": "The barrier for electrons was compared with 10 measured junctions of β-(Al,Ga)₂O₃ on β-Ga₂O₃ (Bhuiyan et al., 2020, 2021 and 2023; Wakabayashi et al., 2018), each a valence offset from photoemission plus measured gaps, with up to 52% Al, which was rounded to eighths. Its mean error was 0.07 eV in a value and 0.12 eV in a change between two junctions, but nine of the ten come from one laboratory and are uncertain by 0.15 to 0.2 eV, and four are on (100), which isn't offered here since its calculated value depends by up to 0.2 eV on where the alloy's cell is cut. The barrier for holes, on which the type of alignment rests, failed its check, and the face's effect, alloys with In or more Al, other substrates and the gaps are unchecked.", "properties": {"barrier for electrons": {"bar": "met", "least_change_taken_as_resolved": "0.2 eV"}}, "failed": {"barrier for holes": "an error in a change of 0.133 eV, against a bar of 0.06 and 0.125 for predicting no change"}}, "warnings": "An alloy is one small ordered cell, the interfaces are undoped, and the atoms don't vibrate. Whether a layer could be grown, or would relax its strain, separate or take another structure, is untested.", "definitions": "The barrier for electrons is the second layer's conduction edge less the first's, and that for holes is the first's valence edge less the second's. Of the four methods, the last is the result, and the only one that the check against measurements speaks of. The substrate only sets the lattice in the plane. Strain is positive under tension, against a lattice that in an alloy is interpolated linearly between calculated ones.", "barriers_from_the_first_layer_into_the_second_eV": {"r²SCAN": {"electrons": -0.988, "holes": -0.099}, "HSE06": {"electrons": -0.947, "holes": -0.149}, "dielectric-dependent hybrid": {"electrons": -1.082, "holes": -0.403}, "that hybrid with spin–orbit coupling": {"electrons": -1.083, "holes": -0.402}}, "calculated_alignment": "straddling (type I)", "layers": [{"material": "β-Al₁.₅In₀.₂₅Ga₀.₂₅O₃", "is_an_ordered_model_of_an_alloy": true, "strains_along_the_cell_vectors_in_the_plane_percent": [1.57, 1.26], "principal_strains_in_the_plane_percent": [1.03, 1.67], "strain_along_the_growth_percent": -0.57, "mean_bonds_A": {"In–O": 2.14, "Al–O": 1.959, "Al–O in tetrahedra": 1.788, "Ga–O in tetrahedra": 1.832}, "electronic_permittivity_r2scan": 3.22, "share_of_exact_exchange": 0.311, "orbitals_of_the_edges_r2scan": {"valence": {"O 2p": 0.979, "Al 3p": 0.013}, "conduction": {"O 2s": 0.271, "O 2p": 0.119, "In 5s": 0.227, "Al 3s": 0.195, "Al 3p": 0.02, "Ga 4s": 0.154, "Ga 4p": 0.01}}, "gap_eV": {"r²SCAN": 3.729, "HSE06": 4.81, "dielectric-dependent hybrid": 6.175, "that hybrid with spin–orbit coupling": 6.176}, "structure_before_relaxing_A": {"symbols": ["O", "O", "O", "O", "O", "O", "O", "O", "O", "O", "O", "O", "In", "Al", "Al", "Al", "Al", "Al", "Ga", "Al"], "cell": [[5.809, 0.0, 0.0], [-2.925066, 11.899769, 0.0], [0.0, 0.0, 2.964996]], "positions": [[0.156354, 1.963462, 0.0], [2.764431, 2.05866, 0.0], [0.04208, 5.902285, 0.0], [2.841854, 5.997484, 0.0], [0.119503, 9.841109, 0.0], [2.72758, 9.936307, 0.0], [4.304387, 0.047599, 1.482498], [1.582036, 3.891225, 1.482498], [4.190113, 3.986423, 1.482498], [-1.306179, 7.913346, 1.482498], [1.301898, 8.008545, 1.482498], [-1.420453, 11.85217, 1.482498], [2.990452, 4.045922, 0.0], [-0.106518, 7.853848, 0.0], [1.356015, 1.903963, 1.482498], [1.527919, 9.995806, 1.482498], [4.354899, 1.070979, 0.0], [-1.470965, 10.82879, 0.0], [-0.008432, 4.878905, 1.482498], [2.892366, 7.020864, 1.482498]]}, "structure_after_relaxing_A": {"symbols": ["O", "O", "O", "O", "O", "O", "O", "O", "O", "O", "O", "O", "In", "Al", "Al", "Al", "Al", "Al", "Ga", "Al"], "cell": [[5.809, 0.0, 0.0], [-2.925066, 11.899769, 0.0], [0.0, 0.0, 2.971924]], "positions": [[0.13476, 1.704797, -0.0], [2.718305, 1.854453, 0.0], [0.120768, 6.057026, 0.0], [2.886098, 6.268058, 0.0], [0.092887, 9.857814, -0.0], [2.696955, 10.00738, 0.0], [4.272882, 0.004858, 1.485962], [1.425205, 3.748641, 1.485962], [4.359818, 3.965542, 1.485962], [-1.239926, 7.943781, 1.485962], [1.340936, 8.121024, 1.485962], [-1.448639, 11.724674, 1.485962], [2.936573, 4.087418, 0.0], [-0.048732, 7.940685, -0.0], [1.30665, 1.702441, 1.485962], [1.496488, 10.046925, 1.485962], [4.316348, 0.968575, 0.0], [-1.495926, 10.773087, 0.0], [0.032327, 4.988438, 1.485962], [2.935563, 7.232073, 1.485962]]}}, {"material": "β-Al₀.₅In₀.₅GaO₃", "is_an_ordered_model_of_an_alloy": true, "strains_along_the_cell_vectors_in_the_plane_percent": [-0.99, -2.02], "principal_strains_in_the_plane_percent": [-2.65, -0.72], "strain_along_the_growth_percent": 1.16, "mean_bonds_A": {"In–O": 2.128, "Al–O": 1.963, "Ga–O in tetrahedra": 1.84}, "electronic_permittivity_r2scan": 3.62, "share_of_exact_exchange": 0.276, "orbitals_of_the_edges_r2scan": {"valence": {"O 2p": 0.985, "Ga 3d": 0.01}, "conduction": {"O 2s": 0.281, "O 2p": 0.092, "In 5s": 0.213, "In 5p": 0.013, "Al 3s": 0.073, "Ga 4s": 0.316, "Ga 4p": 0.01}}, "gap_eV": {"r²SCAN": 2.641, "HSE06": 3.714, "dielectric-dependent hybrid": 4.69, "that hybrid with spin–orbit coupling": 4.691}, "structure_before_relaxing_A": {"symbols": ["O", "O", "O", "O", "O", "O", "O", "O", "O", "O", "O", "O", "In", "In", "Al", "Al", "Ga", "Ga", "Ga", "Ga"], "cell": [[5.809, 0.0, 0.0], [-2.925066, 11.899769, 0.0], [0.0, 0.0, 3.131851]], "positions": [[0.156354, 1.963462, 0.0], [2.764431, 2.05866, 0.0], [0.04208, 5.902285, 0.0], [2.841854, 5.997484, 0.0], [0.119503, 9.841109, 0.0], [2.72758, 9.936307, 0.0], [4.304387, 0.047599, 1.565926], [1.582036, 3.891225, 1.565926], [4.190113, 3.986423, 1.565926], [-1.306179, 7.913346, 1.565926], [1.301898, 8.008545, 1.565926], [-1.420453, 11.85217, 1.565926], [2.990452, 4.045922, 0.0], [-0.106518, 7.853848, 0.0], [1.356015, 1.903963, 1.565926], [1.527919, 9.995806, 1.565926], [4.354899, 1.070979, 0.0], [-1.470965, 10.82879, 0.0], [-0.008432, 4.878905, 1.565926], [2.892366, 7.020864, 1.565926]]}, "structure_after_relaxing_A": {"symbols": ["O", "O", "O", "O", "O", "O", "O", "O", "O", "O", "O", "O", "In", "In", "Al", "Al", "Ga", "Ga", "Ga", "Ga"], "cell": [[5.809, 0.0, 0.0], [-2.925066, 11.899769, 0.0], [0.0, 0.0, 3.135835]], "positions": [[0.190585, 1.823605, 0.0], [2.680949, 1.862334, 0.0], [0.062675, 5.76862, 0.0], [2.821259, 6.131149, 0.0], [0.202985, 10.037435, 0.0], [2.693349, 10.076164, 0.0], [4.340293, 0.046621, 1.567917], [1.477548, 3.692052, 1.567917], [4.28986, 3.853941, 1.567917], [-1.405926, 8.045828, 1.567917], [1.406386, 8.207717, 1.567917], [-1.456359, 11.853148, 1.567917], [2.943227, 3.998786, 0.0], [-0.059293, 7.900984, 0.0], [1.302342, 1.763107, 1.567917], [1.581592, 10.136662, 1.567917], [4.345082, 1.014422, 0.0], [-1.461148, 10.885347, 0.0], [0.007093, 4.787312, 1.567917], [2.876841, 7.112457, 1.567917]]}}], "superlattice": {"thicknesses_A": {"β-Al₀.₅In₀.₅GaO₃": 11.0, "β-Al₁.₅In₀.₂₅Ga₀.₂₅O₃": 10.4}, "atoms_held": [2, 5, 9, 12, 16, 19, 22, 25, 29, 32, 36, 39, 44, 47, 50, 53, 58, 61, 64, 67, 71, 74, 78, 81, 85, 88, 93, 96, 100, 103, 107, 110, 113, 116, 121, 124, 127, 130, 135, 138], "structure_before_relaxing_A": {"symbols": ["O", "O", "O", "O", "O", "O", "O", "O", "O", "O", "O", "O", "O", "O", "O", "O", "O", "O", "O", "O", "O", "O", "O", "O", "O", "O", "O", "O", "O", "O", "O", "O", "O", "O", "O", "O", "O", "O", "O", "O", "O", "O", "In", "In", "In", "In", "In", "In", "In", "Al", "Al", "Al", "Al", "Al", "Al", "Al", "Ga", "Ga", "Ga", "Ga", "Ga", "Ga", "Ga", "Ga", "Ga", "Ga", "Ga", "Ga", "Ga", "Ga", "O", "O", "O", "O", "O", "O", "O", "O", "O", "O", "O", "O", "O", "O", "O", "O", "O", "O", "O", "O", "O", "O", "O", "O", "O", "O", "O", "O", "O", "O", "O", "O", "O", "O", "O", "O", "O", "O", "O", "O", "O", "O", "In", "In", "In", "Al", "Al", "Al", "Al", "Al", "Al", "Al", "Al", "Al", "Al", "Al", "Al", "Al", "Al", "Al", "Al", "Al", "Al", "Ga", "Ga", "Ga", "Ga", "Al", "Al", "Al"], "cell": [[5.809, 0.0, 0.0], [-2.925066, 11.899769, 0.0], [0.0, 0.0, 21.377156]], "positions": [[0.190585, 1.823605, 0.0], [0.190585, 1.823605, 3.135835], [0.190585, 1.823605, 6.27167], [0.190585, 1.823605, 9.407505], [2.680949, 1.862334, 3.135835], [2.680949, 1.862334, 6.27167], [2.680949, 1.862334, 9.407505], [0.062675, 5.76862, 0.0], [0.062675, 5.76862, 3.135835], [0.062675, 5.76862, 6.27167], [0.062675, 5.76862, 9.407505], [2.821259, 6.131149, 3.135835], [2.821259, 6.131149, 6.27167], [2.821259, 6.131149, 9.407505], [0.202985, 10.037435, 0.0], [0.202985, 10.037435, 3.135835], [0.202985, 10.037435, 6.27167], [0.202985, 10.037435, 9.407505], [2.693349, 10.076164, 3.135835], [2.693349, 10.076164, 6.27167], [2.693349, 10.076164, 9.407505], [4.340293, 0.046621, 1.567917], [4.340293, 0.046621, 4.703752], [4.340293, 0.046621, 7.839587], [1.477548, 3.692052, 1.567917], [1.477548, 3.692052, 4.703752], [1.477548, 3.692052, 7.839587], [1.477548, 3.692052, 10.975422], [4.28986, 3.853941, 1.567917], [4.28986, 3.853941, 4.703752], [4.28986, 3.853941, 7.839587], [-1.405926, 8.045828, 1.567917], [-1.405926, 8.045828, 4.703752], [-1.405926, 8.045828, 7.839587], [-1.405926, 8.045828, 10.975422], [1.406386, 8.207717, 1.567917], [1.406386, 8.207717, 4.703752], [1.406386, 8.207717, 7.839587], [-1.456359, 11.853148, 1.567917], [-1.456359, 11.853148, 4.703752], [-1.456359, 11.853148, 7.839587], [-1.456359, 11.853148, 10.975422], [2.943227, 3.998786, 0.0], [2.943227, 3.998786, 3.135835], [2.943227, 3.998786, 6.27167], [2.943227, 3.998786, 9.407505], [-0.059293, 7.900984, 3.135835], [-0.059293, 7.900984, 6.27167], [-0.059293, 7.900984, 9.407505], [1.302342, 1.763107, 1.567917], [1.302342, 1.763107, 4.703752], [1.302342, 1.763107, 7.839587], [1.581592, 10.136662, 1.567917], [1.581592, 10.136662, 4.703752], [1.581592, 10.136662, 7.839587], [1.581592, 10.136662, 10.975422], [4.345082, 1.014422, 0.0], [4.345082, 1.014422, 3.135835], [4.345082, 1.014422, 6.27167], [4.345082, 1.014422, 9.407505], [-1.461148, 10.885347, 3.135835], [-1.461148, 10.885347, 6.27167], [-1.461148, 10.885347, 9.407505], [0.007093, 4.787312, 1.567917], [0.007093, 4.787312, 4.703752], [0.007093, 4.787312, 7.839587], [2.876841, 7.112457, 1.567917], [2.876841, 7.112457, 4.703752], [2.876841, 7.112457, 7.839587], [2.876841, 7.112457, 10.975422], [0.13476, 1.704797, 12.461385], [0.13476, 1.704797, 15.433308], [0.13476, 1.704797, 18.405232], [2.718305, 1.854453, 12.461385], [2.718305, 1.854453, 15.433308], [2.718305, 1.854453, 18.405232], [2.718305, 1.854453, 0.0], [0.120768, 6.057026, 12.461385], [0.120768, 6.057026, 15.433308], [0.120768, 6.057026, 18.405232], [2.886098, 6.268058, 12.461385], [2.886098, 6.268058, 15.433308], [2.886098, 6.268058, 18.405232], [2.886098, 6.268058, 0.0], [0.092887, 9.857814, 12.461385], [0.092887, 9.857814, 15.433308], [0.092887, 9.857814, 18.405232], [2.696955, 10.00738, 12.461385], [2.696955, 10.00738, 15.433308], [2.696955, 10.00738, 18.405232], [2.696955, 10.00738, 0.0], [4.272882, 0.004858, 10.975422], [4.272882, 0.004858, 13.947346], [4.272882, 0.004858, 16.91927], [4.272882, 0.004858, 19.891194], [1.425205, 3.748641, 13.947346], [1.425205, 3.748641, 16.91927], [1.425205, 3.748641, 19.891194], [4.359818, 3.965542, 10.975422], [4.359818, 3.965542, 13.947346], [4.359818, 3.965542, 16.91927], [4.359818, 3.965542, 19.891194], [-1.239926, 7.943781, 13.947346], [-1.239926, 7.943781, 16.91927], [-1.239926, 7.943781, 19.891194], [1.340936, 8.121024, 10.975422], [1.340936, 8.121024, 13.947346], [1.340936, 8.121024, 16.91927], [1.340936, 8.121024, 19.891194], [-1.448639, 11.724674, 13.947346], [-1.448639, 11.724674, 16.91927], [-1.448639, 11.724674, 19.891194], [2.936573, 4.087418, 12.461385], [2.936573, 4.087418, 15.433308], [2.936573, 4.087418, 18.405232], [-0.048732, 7.940685, 12.461385], [-0.048732, 7.940685, 15.433308], [-0.048732, 7.940685, 18.405232], [-0.048732, 7.940685, 0.0], [1.30665, 1.702441, 10.975422], [1.30665, 1.702441, 13.947346], [1.30665, 1.702441, 16.91927], [1.30665, 1.702441, 19.891194], [1.496488, 10.046925, 13.947346], [1.496488, 10.046925, 16.91927], [1.496488, 10.046925, 19.891194], [4.316348, 0.968575, 12.461385], [4.316348, 0.968575, 15.433308], [4.316348, 0.968575, 18.405232], [-1.495926, 10.773087, 12.461385], [-1.495926, 10.773087, 15.433308], [-1.495926, 10.773087, 18.405232], [-1.495926, 10.773087, 0.0], [0.032327, 4.988438, 10.975422], [0.032327, 4.988438, 13.947346], [0.032327, 4.988438, 16.91927], [0.032327, 4.988438, 19.891194], [2.935563, 7.232073, 13.947346], [2.935563, 7.232073, 16.91927], [2.935563, 7.232073, 19.891194]]}, "structure_after_relaxing_A": {"symbols": ["O", "O", "O", "O", "O", "O", "O", "O", "O", "O", "O", "O", "O", "O", "O", "O", "O", "O", "O", "O", "O", "O", "O", "O", "O", "O", "O", "O", "O", "O", "O", "O", "O", "O", "O", "O", "O", "O", "O", "O", "O", "O", "In", "In", "In", "In", "In", "In", "In", "Al", "Al", "Al", "Al", "Al", "Al", "Al", "Ga", "Ga", "Ga", "Ga", "Ga", "Ga", "Ga", "Ga", "Ga", "Ga", "Ga", "Ga", "Ga", "Ga", "O", "O", "O", "O", "O", "O", "O", "O", "O", "O", "O", "O", "O", "O", "O", "O", "O", "O", "O", "O", "O", "O", "O", "O", "O", "O", "O", "O", "O", "O", "O", "O", "O", "O", "O", "O", "O", "O", "O", "O", "O", "O", "In", "In", "In", "Al", "Al", "Al", "Al", "Al", "Al", "Al", "Al", "Al", "Al", "Al", "Al", "Al", "Al", "Al", "Al", "Al", "Al", "Ga", "Ga", "Ga", "Ga", "Al", "Al", "Al"], "cell": [[5.809, 0.0, 0.0], [-2.925066, 11.899769, 0.0], [0.0, 0.0, 21.377156]], "positions": [[0.182801, 1.787751, 0.053927], [0.198396, 1.788554, 3.132493], [0.190585, 1.823605, 6.27167], [0.1891, 1.781935, 9.394076], [2.683654, 1.875816, 3.11194], [2.680949, 1.862334, 6.27167], [2.675774, 1.866642, 9.409966], [0.107037, 6.035436, 0.102001], [0.109662, 5.806206, 3.181068], [0.062675, 5.76862, 6.27167], [0.113777, 5.799922, 9.338845], [2.876909, 6.199444, 3.085213], [2.821259, 6.131149, 6.27167], [2.878489, 6.189968, 9.437233], [0.088885, 9.889848, 0.005853], [0.19915, 10.027301, 3.136781], [0.202985, 10.037435, 6.27167], [0.198108, 10.027059, 9.403663], [2.699876, 10.039448, 3.129056], [2.693349, 10.076164, 6.27167], [2.687698, 10.035857, 9.400785], [4.306164, 0.003998, 1.583547], [4.340293, 0.046621, 4.703752], [4.335836, 0.035083, 7.836367], [1.459165, 3.735959, 1.586399], [1.477548, 3.692052, 4.703752], [1.474449, 3.68385, 7.833973], [1.45339, 3.716301, 10.938307], [4.325084, 3.93786, 1.596016], [4.28986, 3.853941, 4.703752], [4.286167, 3.843952, 7.836627], [-1.290218, 8.01115, 1.369602], [-1.405926, 8.045828, 4.703752], [-1.403995, 8.066589, 7.85227], [-1.301569, 8.019513, 11.145724], [1.345627, 8.187447, 1.445758], [1.406386, 8.207717, 4.703752], [1.392178, 8.205785, 7.849458], [-1.447549, 11.801018, 1.521005], [-1.456359, 11.853148, 4.703752], [-1.453499, 11.847001, 7.839562], [-1.450718, 11.792885, 10.990712], [2.950555, 4.056519, 0.054652], [2.940252, 4.043326, 3.134732], [2.943227, 3.998786, 6.27167], [2.931728, 4.034062, 9.392111], [-0.085285, 7.907698, 3.083776], [-0.059293, 7.900984, 6.27167], [-0.083552, 7.898531, 9.452679], [1.315616, 1.750759, 1.580085], [1.302342, 1.763107, 4.703752], [1.302331, 1.758587, 7.837943], [1.559036, 10.090825, 1.58104], [1.581592, 10.136662, 4.703752], [1.569505, 10.120657, 7.825442], [1.540979, 10.102097, 10.936538], [4.332459, 0.996354, 0.037063], [4.338653, 1.009681, 3.13233], [4.345082, 1.014422, 6.27167], [4.331005, 0.99939, 9.404935], [-1.46693, 10.890539, 3.127547], [-1.461148, 10.885347, 6.27167], [-1.474866, 10.871113, 9.397764], [0.028173, 4.908999, 1.571653], [0.007093, 4.787312, 4.703752], [0.00213, 4.779039, 7.819073], [2.906523, 7.1854, 1.496731], [2.876841, 7.112457, 4.703752], [2.875157, 7.131047, 7.842519], [2.902496, 7.183587, 11.012446], [0.139919, 1.743378, 12.446364], [0.13476, 1.704797, 15.433308], [0.13929, 1.715048, 18.414839], [2.729787, 1.853472, 12.45726], [2.718305, 1.854453, 15.433308], [2.724183, 1.864552, 18.41867], [2.681576, 1.887008, 0.043577], [0.101713, 6.033982, 12.395938], [0.120768, 6.057026, 15.433308], [0.122803, 6.050759, 18.42533], [2.855462, 6.174284, 12.545665], [2.886098, 6.268058, 15.433308], [2.883064, 6.267597, 18.39725], [2.857195, 6.19093, -0.052256], [0.09438, 9.889911, 12.485226], [0.092887, 9.857814, 15.433308], [0.086686, 9.853375, 18.413796], [2.700482, 10.051976, 12.45088], [2.696955, 10.00738, 15.433308], [2.700321, 10.004311, 18.421922], [2.698935, 10.068964, 0.050674], [4.305743, 0.027483, 10.980414], [4.281194, 0.022352, 13.943063], [4.272882, 0.004858, 16.91927], [4.27679, -0.004233, 19.863871], [1.430224, 3.746963, 13.940182], [1.425205, 3.748641, 16.91927], [1.436937, 3.763243, 19.915527], [4.331372, 3.918676, 10.911955], [4.374072, 3.96349, 13.948594], [4.359818, 3.965542, 16.91927], [4.367513, 3.976196, 19.926357], [-1.238451, 7.930935, 13.970706], [-1.239926, 7.943781, 16.91927], [-1.233181, 7.919046, 19.885174], [1.341965, 8.180832, 11.072187], [1.342045, 8.121046, 13.943456], [1.340936, 8.121024, 16.91927], [1.348779, 8.122637, 19.920282], [-1.45222, 11.737596, 13.951285], [-1.448639, 11.724674, 16.91927], [-1.454848, 11.749522, 19.915055], [2.958283, 4.03425, 12.447999], [2.936573, 4.087418, 15.433308], [2.946165, 4.090222, 18.424265], [-0.040373, 7.964578, 12.522846], [-0.048732, 7.940685, 15.433308], [-0.054029, 7.940995, 18.396226], [-0.044078, 7.966816, -0.029597], [1.304799, 1.736212, 10.939847], [1.303829, 1.710955, 13.946005], [1.30665, 1.702441, 16.91927], [1.309767, 1.727018, 19.90787], [1.498106, 10.070611, 13.931659], [1.496488, 10.046925, 16.91927], [1.501769, 10.057379, 19.925763], [4.332602, 0.988849, 12.457811], [4.316348, 0.968575, 15.433308], [4.321008, 0.979069, 18.400785], [-1.487569, 10.798957, 12.45313], [-1.495926, 10.773087, 15.433308], [-1.4959, 10.78738, 18.424526], [-1.485173, 10.813468, 0.045078], [0.028679, 4.895163, 10.938419], [0.04303, 4.996578, 13.926292], [0.032327, 4.988438, 16.91927], [0.042066, 5.004513, 19.940241], [2.936063, 7.224803, 13.963971], [2.935563, 7.232073, 16.91927], [2.938402, 7.218534, 19.884438]]}}, "run_times": ["r²SCAN relaxation of a strained layer in the DFT code (20 atoms): 49 s on 16 vCPUs (Intel Xeon).", "r²SCAN bands and permittivity of a strained layer in the DFT code (20 atoms): 80 s on 16 vCPUs (AMD EPYC).", "r²SCAN, HSE06, dielectric-dependent hybrid and spin–orbit levels of a strained layer in the DFT code (20 atoms): 96 s on 16 vCPUs (Intel Xeon).", "r²SCAN relaxation of a strained layer in the DFT code (20 atoms): 29 s on 16 vCPUs (AMD EPYC).", "r²SCAN bands and permittivity of a strained layer in the DFT code (20 atoms): 294 s on 16 vCPUs (AMD EPYC).", "r²SCAN, HSE06, dielectric-dependent hybrid and spin–orbit levels of a strained layer in the DFT code (20 atoms): 62 s on 16 vCPUs (AMD EPYC).", "r²SCAN relaxation of the superlattice (140 atoms): 143 s on 16 vCPUs (Intel Xeon)."]}